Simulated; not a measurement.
{"property": "capture of carriers at a defect's level", "host": "wurtzite AlN", "formula": "AlN", "space_group": "P6_3mc", "defect": "C on a site of N next to a vacancy of N", "symbol": "C_N–v_N", "level": "(+2/+1)", "series": ["Capture at the levels of C_N–v_N in wurtzite AlN", "Capture at the (+2/+1) level of C_N in wurtzite AlN, alone and with a neighbouring defect", "Capture at the (+2/+1) level of v_N in wurtzite AlN, alone and with a neighbouring defect"], "method": "Every value is calculated by DFT, and not measured, in our plane-wave PAW DFT code. Each is under its method's name: the screened hybrid HSE06; DD-r²SCAN, which is r²SCAN with a share of 1/ε∞ = 0.236 of unscreened exact exchange; the middle-range hybrid HISS; or plain r²SCAN, whose gap is too narrow. The cell has 160 sites, on r²SCAN's lattice, with one mean-value k-point and smooth cutoffs centred on 480 eV (HSE06 and HISS) and 510 eV (DD-r²SCAN and r²SCAN). Each charge's start came from a search of many sites, shapes and spins in r²SCAN and HSE06, on an earlier build. HSE06 relaxed those starts. To find two states that a downhill path joins, one charge's structure is then given the other charge and relaxed. Each method relaxed both states at those spins, and followed each along the line through the minima, with closed shells kept unpolarised. Lower electronic states were searched for at both minima's structures, and not at the other points. The points take a looser SCF tolerance than the default, which moved a test's energy by under 0.2 meV. Where the carrier leaves its orbital on the defect, the difference of the two curves is extended as a straight line. Levels have Kumagai and Oba's correction (Phys. Rev. B 89, 195205), and count from that method's own band edges. The ions beyond the cell are added, as a second vibration that a point charge displaces, to the relaxation energies, Huang–Rhys factors, light, barriers and cross-sections. Cross-sections follow Alkauskas, Yan and Van de Walle (Phys. Rev. B 90, 075202), on each method's anharmonic curves. All take HSE06's electron–phonon coupling with the bands within 26 meV of the edge, uncorrected for the cell's charge, and a point charge's Sommerfeld factor at HSE06's harmonic mean mass. That analysis is by our own code. There is no spin–orbit coupling, dispersion term, vibrational entropy or narrowing of the gap by vibrations.", "lab_check": {"result": "This kind missed most of the marks that were set before it was compared with measurements. Only its levels passed. The figures are HSE06's, mostly for Si, Ge and GaN, and no gate oxide or silicon nitride was checked.", "levels": "Passed in HSE06 and DD-r²SCAN, and missed in the other two. 55 of 57 were found, and missed by 0.13 eV on average (10% of the gap), and by up to 0.67. DD-r²SCAN's missed by 0.13, HISS's by 0.18 and r²SCAN's by 0.28. Differences within a host missed by 0.14 eV, which is 90% of their mean size, though those over 0.2 eV had the right sign in 93% of pairs. The only three in oxides (Ga₂O₃ and ZnO) were all about 0.4 eV too shallow (34 to 71% of their depth). HSE06's gaps of GaN and AlN are 8% too narrow, and the other hybrids' 5 to 16% too wide. Oxides' gaps may be further off.", "relaxation_energies": "Missed. 20 were too large by 0.17 eV on average (53% of the measured mean), as an offset and not a factor, and the other hybrids' were larger still. In GaN about 0.07 eV of that comes from how the measured ones are defined. Changes within a host were good to 28%, and those over 0.1 eV had the right sign in 96% of pairs. Ten phonon energies were 37% too low, largely as they leave out the ions beyond the cell.", "light": "Missed. All 16 energies were too low, by 0.45 eV on average (17%; DD-r²SCAN's missed by 12% and HISS's by 11%) and by up to 1.3 in ZnO, though changes over 0.2 eV within a host all had the right sign. Ten widths in GaN were within 11% on average, but their order was unreliable.", "cross_sections": "Missed badly. 30 of 44 got a value. The 16 that release under three times their relaxation energy were off by a median factor of 10, and by up to 10⁵. The other 14 were off by a median factor of about 6,000, and by up to 10¹⁰ or more, nearly all too low, as were all 7 at attractive centres.", "barriers": "Missed. The cross-sections' own had a value for only 11, which missed by 0.02 eV on average, or as much as their size. Of the 16 classical barriers on the curves, 8 were under 0.1 eV, and the rest were 0.12 to 2.3 eV. So a high barrier or a small cross-section here doesn't show that the real capture is slow."}, "known_error": "A random sample, of 69 levels of 25 defects, was repeated in HSE06 in a cell about twice as large, at one k-point. In gaps over 2 eV the levels moved by 0.3% of the gap on average, the relaxation energies by 1.5% of their mean and the barriers by 5% of theirs. In narrower gaps those were 1.3%, 7% and 27%, the last mostly in a few cases. Cross-sections typically moved under twofold, but at worst by over 10⁵ (in Ge). By the later, fuller set of those repeats, about one in nine distances between the minima, and one in seven Huang–Rhys factors, moved by 10% or more. Searching 26 crossings in all coordinates changed their barriers by about 20% of their mean, and lowered 5 by over 0.1 eV. In a small cell, VASP's HSE06 repeated 172 sums of the two relaxation energies to 0.3% of their mean in the wider gaps, and to 0.5% in the narrower. In one more it ended in another electronic state, and was 55% higher. A barrier that rests on an extended curve is rough. Searching 61 defects again, with three times the random moves, found a lower state at 7 of their 183 stable charges (4%).", "definitions": "Q is the mass-weighted distance along the straight line from the higher charge's minimum (x = 0) to the lower's (x = 1). A charge's relaxation energy is its energy at the other's structure above its own minimum. Its phonon energy is from the cell's curvature along Q about that minimum, and its Huang–Rhys factor counts the phonons in its relaxation. A barrier on the curves is the least classical energy at which the two states meet, with the carrier at its band's edge. Tunnelling or a crossing off the line can make a real activation energy far lower, and a repulsive centre's field adds to it. Marcus's is (released − λ)²/4λ, for the mean relaxation energy λ, where the two are within twofold. A capture is inverted if it releases more than the final charge's relaxation energy. Light's energies are vertical ones, between the level and that band's edge. They're given where they lie in the gap and both charges keep the carrier on the defect, and don't show that it glows. A width is at half height, for a Gaussian. It takes one vibration along the line for all those in the cell, and so is narrower than they would give wherever soft and stiff ones both take part. A cross-section is for direct capture by many phonons alone, into one final structure, and is the coefficient over √(3kT/m), with the density-of-states mass. It leaves out capture through excited or hydrogen-like states, other vibrations, Auger capture and light, so a real one can be far larger. The carrier is taken to be in its band, though many oxides trap holes by themselves. A host's atom between the sites, with an empty site beside it, has sometimes just swung aside by about 1 Å, with its bonds whole. A small v is a vacancy.", "band_gap_eV": {"HSE06": 5.59, "DD-r²SCAN": 6.65, "HISS": 6.62, "r²SCAN": 4.91}, "level_above_valence_band_eV": {"HSE06": 1.45, "DD-r²SCAN": 1.91, "HISS": 1.96, "r²SCAN": 0.81}, "distance_between_the_minima_u½Å": {"HSE06": 2.74, "DD-r²SCAN": 2.67, "HISS": 2.64, "r²SCAN": 2.76}, "longest_move_of_an_atom_Å": {"HSE06": 0.34, "DD-r²SCAN": 0.33, "HISS": 0.32, "r²SCAN": 0.36}, "part_of_each_relaxation_energy_from_ions_beyond_the_cell_eV": 0.2, "states": [{"charge": 2, "net_spin_μB": 0, "structure_in_HSE06": "One C lies on a 4-fold site of N, with 4 Al at 1.85 to 1.94 Å. A 4-fold site of N is empty, 3.01 Å from the C. Of the host's other atoms, these have drawn together: Al–N from 3.08 to 2.20 Å.", "relaxation_energy_eV": {"HSE06": 1.03, "DD-r²SCAN": 1.1, "HISS": 1.15, "r²SCAN": 0.95}, "phonon_energy_meV": {"HSE06": 33, "DD-r²SCAN": 34, "HISS": 35, "r²SCAN": 32}, "Huang_Rhys_factor": {"HSE06": 27.0, "DD-r²SCAN": 28.0, "HISS": 29.0, "r²SCAN": 25.0}}, {"charge": 1, "net_spin_μB": 1, "structure_in_HSE06": "One C lies on a 4-fold site of N, with 4 Al at 1.86 to 1.93 Å. A 4-fold site of N is empty, 3.04 Å from the C.", "relaxation_energy_eV": {"HSE06": 1.13, "DD-r²SCAN": 1.17, "HISS": 1.21, "r²SCAN": 1.09}, "phonon_energy_meV": {"HSE06": 34, "DD-r²SCAN": 35, "HISS": 36, "r²SCAN": 33}, "Huang_Rhys_factor": {"HSE06": 30.0, "DD-r²SCAN": 29.0, "HISS": 30.0, "r²SCAN": 29.0}}], "electron_capture": {"reaction": "C_N–v_N(+2) + e⁻ → C_N–v_N(+1)", "centre": "attractive", "energy_released_eV": {"HSE06": 4.15, "DD-r²SCAN": 4.74, "HISS": 4.66, "r²SCAN": 4.1}, "barrier_on_the_curves_eV": {"HSE06": "over 2.5", "DD-r²SCAN": "over 2.5", "HISS": "over 2.5", "r²SCAN": "over 2.5"}, "Marcus's_barrier_eV": {"HSE06": 2.17, "DD-r²SCAN": "over 2.5", "HISS": "over 2.5", "r²SCAN": 2.33}, "emitted_light_eV": {"HSE06": 3.01, "DD-r²SCAN": 3.57, "HISS": 3.45, "r²SCAN": 3.01}, "its_width_at_0_K_eV": {"HSE06": 0.53, "DD-r²SCAN": 0.54, "HISS": 0.55, "r²SCAN": 0.52}, "absorbed_light_that_frees_the_carrier_eV": {"HSE06": 5.18, "DD-r²SCAN": 5.83, "HISS": 5.81}, "doubts_on_the_cross_section": "In HSE06 the capture releases over three times its relaxation energy, where one vibration gives far too little, and other routes usually take over. An attractive centre often captures much faster through its hydrogen-like states.", "direct_multiphonon_cross_section_at_300_K_cm²": {"HSE06": "under 1e-24", "DD-r²SCAN": "under 1e-24", "HISS": "under 1e-24", "r²SCAN": "under 1e-24"}, "in_HSE06": {"coupling_eV_per_u½Å": 0.048, "coupling_taken_at": "C_N–v_N(+1)", "Sommerfeld_factor_at_300_K": 22.0}}, "hole_capture": {"reaction": "C_N–v_N(+1) + h⁺ → C_N–v_N(+2)", "centre": "repulsive", "energy_released_eV": {"HSE06": 1.45, "DD-r²SCAN": 1.91, "HISS": 1.96, "r²SCAN": 0.81}, "barrier_on_the_curves_eV": {"HSE06": 0.06, "r²SCAN": 0.01}, "Marcus's_barrier_eV": {"HSE06": 0.03, "DD-r²SCAN": 0.13, "HISS": 0.13, "r²SCAN": 0.01}, "emitted_light_eV": {"HSE06": 0.42, "DD-r²SCAN": 0.82, "HISS": 0.81}, "its_width_at_0_K_eV": {"DD-r²SCAN": 0.51, "HISS": 0.53}, "absorbed_light_that_frees_the_carrier_eV": {"HSE06": 2.58, "DD-r²SCAN": 3.08, "HISS": 3.17, "r²SCAN": 1.9}, "doubts_on_the_cross_section": "With the coupling at C_N–v_N(+1) instead, HSE06 gives 1.2e-22 cm².", "direct_multiphonon_cross_section_at_300_K_cm²": {"HSE06": 2.8e-18, "DD-r²SCAN": 1.2e-19, "HISS": 1.5e-19, "r²SCAN": 8.4e-18}, "its_range_among_the_hybrids_in_decades": 1.4, "in_HSE06": {"coupling_eV_per_u½Å": 0.02, "coupling_taken_at": "C_N–v_N(+2)", "Sommerfeld_factor_at_300_K": 0.0011, "coefficient_at_300_K_cm³_per_s": 2.6e-11, "cross_section_cm²": {"150 K": 2.8e-19, "450 K": 8.7e-18}, "its_activation_energy_near_300_K_eV": 0.08}}, "agreement_between_methods": {"the_level_lies": {"in the gap's lower half": "HSE06, DD-r²SCAN, HISS and r²SCAN"}, "the_lower_barrier_on_the_curves_is": {"the hole's": "HSE06, DD-r²SCAN, HISS and r²SCAN"}, "the_electron's_capture_is": {"inverted": "HSE06, DD-r²SCAN, HISS and r²SCAN"}, "the_hole's_capture_is": {"inverted": "HSE06, DD-r²SCAN and HISS", "not inverted": "r²SCAN"}, "range_of_λ_among_the_hybrids_as_percent_of_its_mean": 9}, "atoms_in_HSE06": {"orbital_that_takes_the_carrier": "By Löwdin's projections at x = 0.5 and one k-point, which can make like atoms differ, it has 18% on Al5 (mostly p), 18% on Al6 (mostly p), 10% on C1 (mostly p), 10% on Al1 (mostly p) and 8% on Al7 (mostly p), and 3% on the half of the atoms that is furthest from the defect.", "bonds_and_near_distances_that_change_most_Å_from_+2_to_+1": ["Al7–Al6 4.013 → 3.541", "Al5–Al7 4.006 → 3.537", "Al7–N3 2.199 → 2.638", "Al5–Al6 3.762 → 3.378", "Al7–Al9 2.634 → 2.829", "Al7–Al8 2.637 → 2.829", "Al10–N3 2.022 → 1.948", "Al5–N2 1.808 → 1.843", "Al6–N1 1.807 → 1.842"], "shortest_distances_between_a_vacancy's_neighbours_Å": ["Al–Al 3.76 → 3.38 (3.11 in the perfect crystal)", "Al–Al 3.75 → 3.45 (3.11 in the perfect crystal)", "Al–Al 3.76 → 3.46 (3.11 in the perfect crystal)", "Al–Al 3.94 → 3.56 (3.07 in the perfect crystal)", "Al–Al 4.01 → 3.54 (3.07 in the perfect crystal)", "Al–Al 4.01 → 3.54 (3.07 in the perfect crystal)"], "columns": "atom | place at x = 0, in Å from the defect's middle | move to x = 1, in Å | moments at x = 0 and 1, in μB | Bader charges likewise", "nearest_atoms": ["C1 | 0.75 -0.43 1.23 | 0.02 -0.01 0.02 | 0.00 0.09 | -2.99 -2.99", "Al1 | 1.13 -0.65 -0.56 | -0.12 0.07 -0.03 | 0.00 0.10 | 2.34 2.23", "Al2 | -0.79 0.46 1.87 | 0.01 -0.01 0.00 | 0.00 0.02 | 2.46 2.46", "Al3 | 0.78 -2.27 1.85 | 0.01 0.00 0.00 | 0.00 0.01 | 2.46 2.46", "Al4 | 2.36 0.47 1.86 | 0.01 -0.01 0.00 | 0.00 0.01 | 2.46 2.46", "Al5 | -2.62 -0.65 -0.49 | 0.18 0.12 -0.08 | 0.00 0.17 | 2.41 2.13", "Al6 | -0.75 2.61 -0.48 | -0.01 -0.22 -0.08 | 0.00 0.17 | 2.42 2.16", "Al7 | -0.74 0.43 -3.86 | -0.01 0.00 0.34 | 0.00 0.11 | 2.46 2.36", "N1 | 0.81 3.12 -1.24 | -0.01 -0.01 0.00 | 0.00 0.02 | -2.48 -2.48", "N2 | -2.29 -2.27 -1.24 | 0.01 0.02 0.01 | 0.00 0.02 | -2.48 -2.48", "N3 | -0.75 0.43 -6.05 | 0.00 0.00 -0.10 | 0.00 0.00 | -2.51 -2.49", "Al8 | -2.39 -0.52 -5.69 | 0.05 0.03 0.02 | 0.00 0.00 | 2.48 2.48", "Al9 | 0.89 -0.51 -5.69 | -0.05 0.03 0.02 | 0.00 0.00 | 2.48 2.48", "Al10 | -0.75 0.44 -8.08 | 0.00 0.00 -0.02 | 0.00 0.00 | 2.48 2.48"]}, "curves_in_HSE06": {"columns": "x | Q in u½Å | the cell's energy in eV above its own minimum, of C_N–v_N(+2) | of C_N–v_N(+1). Brackets mark a point that the curve leaves out, as one charge's electrons are changing their state there or before it, and a dash one that wasn't obtained.", "points": ["-1.31 | -3.58 | 2.684 | 5.773", "-1.04 | -2.85 | 1.466 | 4.174", "-0.74 | -2.03 | 0.649 | 2.882", "-0.40 | -1.09 | 0.166 | 1.812", "0.00 | 0.00 | 0.000 | 0.933", "0.25 | 0.68 | 0.057 | 0.533", "0.50 | 1.37 | 0.218 | 0.242", "0.75 | 2.05 | 0.478 | 0.062", "1.00 | 2.74 | 0.832 | 0.000", "1.38 | 3.77 | 1.541 | 0.147", "1.76 | 4.83 | 2.458 | 0.591", "2.19 | 5.99 | (3.584) | 1.401", "2.62 | 7.17 | – | 2.571"]}, "host_crystal": {"primitive_cell_Å": ["3.1071 0.0000 0.0000", "-1.5536 2.6908 0.0000", "0.0000 0.0000 4.9789"], "supercell_matrix": [[-4, 0, 0], [1, -2, 2], [2, 5, 0]], "nearest_image_Å": 12.4, "means_over_directions_in_r²SCAN": {"optical_permittivity": 4.24, "static_permittivity": 8.23, "mean_longitudinal_optical_phonon_meV": 113}, "masses_of_one_band_and_valley_in_HSE06": {"electron": {"density_of_states": 0.3, "harmonic_mean": 0.3}, "hole": {"density_of_states": 1.6, "harmonic_mean": 0.64}}}, "run_times": ["HSE06 relaxation and search for lower electronic states in our DFT code, 3 runs (159 atoms): 16 to 18 s each on one H100.", "HSE06 in our DFT code: both charges' relaxations, the points of both curves, and the searches for lower electronic states (159 atoms): 152 s on one H100.", "HSE06 relaxation of the perfect supercell, and band edges in the primitive cell, in our DFT code (160 atoms): 16 s on one H200.", "HSE06 electron–phonon couplings with the band edges in our DFT code (159 atoms): 74 s on one H100.", "DD-r²SCAN in our DFT code: both charges' relaxations, the points of both curves, and the searches for lower electronic states (159 atoms): 160 s on one H100.", "DD-r²SCAN relaxation of the perfect supercell, and band edges in the primitive cell, in our DFT code (160 atoms): 17 s on one H200.", "HISS in our DFT code: both charges' relaxations, the points of both curves, and the searches for lower electronic states (159 atoms): 200 s on one H100.", "HISS relaxation of the perfect supercell, and band edges in the primitive cell, in our DFT code (160 atoms): 34 s on one H200.", "r²SCAN in our DFT code: both charges' relaxations, the points of both curves, and the searches for lower electronic states (159 atoms): 656 s on 32 vCPUs (AMD EPYC 9755).", "r²SCAN relaxation of the perfect supercell, and band edges in the primitive cell, in our DFT code (160 atoms): 12 s on one H200."]}